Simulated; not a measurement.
{"formula": "NiVO4", "space_group": "Cmcm", "property": "magnetic moments under pressure", "method": {"name": "r²SCAN+U (U = 2.4 eV on Ni and 1 eV on V), from cells of slightly less and more volume with the shape and atoms relaxed, at 0 K", "program": "dft", "known_error": "In our tests of r²SCAN on three strongly magnetic metals, the net moment's fall with pressure was within 12% of the measured one in two of them, but three times too small in YFe₂, and in 29 crystals whose d ln m/d ln V was 1 or more, another meta-GGA found no magnetic order in half, and typically differed by a factor of two in the rest."}, "notes": ["The remaining notes are on the crystal's structure and ground state.", "r²SCAN+U can choose the wrong magnetic order, or give one to a crystal that really has none."], "caution": "Some of these results are doubtful; see the notes after them.", "structure": {"cell": {"a": 5.523, "b": 8.096, "c": 5.991}, "sites": [["Ni", "4a", 0, 0, 0], ["V", "4c", 0, 0.3547, 0.25], ["O", "8f", 0, 0.2338, 0.0262], ["O", "8g", 0.2348, 0.9804, 0.25]], "relaxed_in": "r²SCAN+U (U = 2.4 eV on Ni and 1 eV on V)", "starting_structure": "a calculated one from the Open Quantum Materials Database"}, "values": {"hydrostatic_bulk_modulus_GPa": 89.1}, "ground_state": {"method": "r²SCAN+U", "program": "dft", "energy_above_hull_meV_per_atom": 132, "magnetic_order": "ferromagnetic", "kind_of_order_is_decided_in_this_method": false}, "notes_on_the_results": {"notes": ["With 2% less and more volume (steps of 0.02 in ln V), and the shape and atoms relaxed, in the same magnetic order, the pressure changes by +1.86 and −1.70 GPa, which is a bulk modulus of 89.1 GPa. Each 1% of volume changes a by 0.13%, b by 0.45% and c by 0.43%.", "The integral of the spin density's size, which is 0.32 μB per atom, changes by −2.34% when squeezed and by +2.48% when stretched, so d ln m/d ln V is 1.21. The net moment doesn't change.", "A small strain leads to a lower energy, so the structure may be unstable, and these results are for it with its symmetry kept.", "The remaining notes are on the crystal's structure and ground state.", "Learned potentials relaxed some other structures of this formula and put them higher, and DFT didn't calculate them, so one may still be lower.", "The magnetic order is undecided, since the lowest states are too close to rank with confidence.", "The crystal comes out as a metal with its U, which suits insulators: a U favours moments, and an order of charges or orbitals that would open a gap can be missed."]}, "run_times": {"this_property": ["r²SCAN+U relaxation in a fixed cell, 6 runs (12 atoms, 700 k-points, spin-polarised): from 29 s (1 step) to 69 s (5 steps) on 16 vCPUs (Intel Xeon), summing to 5.0 min."]}}